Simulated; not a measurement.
{"formula": "La8Ir3AuTe4", "space_group": "R-3m", "property": "Mössbauer parameters", "of": {"nucleus": "197Au"}, "method": {"name": "r²SCAN+rVV10", "program": "dft", "known_error": "In our tests on ten salts, and no alloy, its splittings missed the measured ones by 0.4 mm/s on average, and by as much where they were small."}, "notes": ["The parameters are for atoms at rest. They are calculated with harder PAW data than usual. Velocities are for the γ ray of 77.3 keV. The splitting has the sign of eQVzz, for the ground level's tabulated quadrupole moment Q of +547 mb (Stone, IAEA, INDC(NDS)-0833, 2021).", "Spin–orbit coupling is left out, which can move the gradients at and beside Ir, Au and Te. In our tests it moved some heavy elements' by next to nothing, and Bi's in Bi₂Se₃ by over half.", "The line was fitted to shifts from −1.47 to +2.45 mm/s, so one outside that range may be further off."], "structure": {"cell": {"a": 8.595, "c": 22.885}, "sites": [["La", "6c", 0, 0, 0.2365], ["La", "18h", 0.1597, 0.8403, 0.0958], ["Ir", "9d", 0.5, 0, 0.5], ["Au", "3b", 0, 0, 0.5], ["Te", "3a", 0, 0, 0], ["Te", "9e", 0.5, 0, 0]], "relaxed_in": "r²SCAN+rVV10", "starting_structure": "a calculated one from the Alexandria database"}, "values": {"sites": {"Au": {"isomer_shift_mm_per_s": null}}}, "ground_state": {"method": "r²SCAN+rVV10", "program": "dft", "energy_above_hull_meV_per_atom": 43, "magnetic_order": "none"}, "notes_on_the_results": {"notes": ["At Au the isomer shift comes out as +9.53 mm/s.", "At Au the calculation gives a quadrupole splitting of +0.02 mm/s, from Vzz = +0.23 along c and η = 0 (a coarser mesh of k-points changes it by 0.06 mm/s), with Vzz in 10²¹ V/m². The mesh changes the quadrupole splitting by more than its size, so it isn't given as a value.", "By Löwdin's projections, Au's d orbitals hold 9.58 electrons, and dxy + dx²−y² − (dxz + dyz)/2 − dz² is −0.02, with z along the axis of Vzz. These counts move charge from anions to cations, so they compare only between sites with like neighbours, and to about 0.03 electron. A positive imbalance makes Vzz more positive, but uneven p orbitals, which aren't counted, often outweigh it.", "The isomer shift is against a source in Pt, from the density at the nucleus by a straight line that is fitted to the measured shifts of 12 sites. It misses those by nearly a fifth of their range, so the shift isn't given as a value."]}, "run_times": {"this_property": ["r²SCAN+rVV10 single point with electric field gradients, 2 runs (16 atoms, 800 eV cutoff): 50 s (6×6×6 k-mesh) and 1.7 min (432 k-points) on 16 vCPUs.", "r²SCAN+rVV10 single point (16 atoms, 448 k-points): 48 s on 16 vCPUs (AMD EPYC).", "Together these used 54 vCPU-minutes."]}}